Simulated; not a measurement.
{"material": "amorphous Sc₂Si₂O₇ on Ge", "family": "amorphous insulators on silicon, germanium and other cubic channels", "design": {"channel": "Ge", "host": "Sc", "guest": "Si", "share": 0.5, "nitrogen": 0}, "what": "one cell of amorphous Sc₂Si₂O₇", "formula": "Sc20O70Si20", "method": "Quenched from the melt with the learned potential PET-MAD, which also gave the vibrations, and relaxed with its cell in r²SCAN (our DFT code). The gap with vibrations is from one snapshot, so its difference from the gap at rest is noisy. A gap is at Γ. It passes over one filled level for every 20 anions, and up to as many empty ones that are spread over fewer than ten atoms. The optical permittivity is from r²SCAN in VASP.", "check_against_measurements": {"summary": "This method failed its check, against internal photoemission from one group on 12 channels and photoemission from seven groups on silicon. Between channels, a change in the insulator's conduction edge over the channel's valence edge was 0.68 eV off (root mean square), where 0.5 was allowed and predicting no change gives 0.70. A change of insulator was 0.69 eV off for electrons, against 0.64, and 0.87 for holes, against 0.92. Without silica, both were about twice as far off as predicting no change. Against internal photoemission, the conduction edges of insulators other than silica lay 0.5 eV too low on silicon, on average, and 0.5 eV too high on germanium. Barriers for holes were 0.7 eV too high on average, and Al₂O₃'s and HfO₂'s on silicon 0.9 to 2.3 eV too high. Nine of the alloy channels weren't compared, SiGe among them. The channel's gap, which the barrier for electrons subtracts, is unchecked, as are the density, the permittivity and the bonds.", "properties": {}}, "caveats": ["By our own rule, a cell is partly crystallised if its cations' strongest Bragg peak is over half a perfect crystal's. Glassy ones have 0.15 to 0.4 of it, and some lie between.", "The hybrid's gaps of these glasses can miss those of real films by about 2 eV either way. Silica's is 9.9 eV against a measured 8.9 (Afanas'ev and Stesmans, 2000)."], "quench_ps": 13.8, "partly_crystallised": false, "density_g_cm3": 2.705, "optical_permittivity_zz": 2.8, "gap_ev": {"r2scan": 4.479, "hse06": 5.733, "dielectric_dependent_pbe0": 7.602, "dielectric_dependent_pbe0_with_vibrations": 7.423}, "cations": {"Sc": {"anions_around": 5.35, "median_bond_angstrom": 2.098}, "Si": {"anions_around": 4.0, "median_bond_angstrom": 1.629}}, "largest_force_left_ev_angstrom": 0.046, "structure_from_learned_potential": {"lattice_angstrom": [[11.754, 0.0, 0.0], [0.0, 11.754, 0.0], [0.0, 0.0, 11.754]], "sites_fractional": [["O", 0.7793, 0.707, 0.8462], ["Si", 0.2695, 0.0078, 0.1927], ["O", 0.3951, 0.6474, 0.8932], ["O", 0.7439, 0.5634, 0.9992], ["O", 0.7588, 0.6562, 0.2053], ["Si", 0.2184, 0.1549, 0.3897], ["Si", 0.7242, 0.5432, 0.1339], ["Si", 0.6862, 0.6824, 0.7468], ["Si", 0.8065, 0.2949, 0.5551], ["O", 0.9723, 0.548, 0.6353], ["Sc", 0.0523, 0.42, 0.5594], ["O", 0.0207, 0.0227, 0.6707], ["O", 0.8198, 0.2066, 0.6594], ["O", 0.5399, 0.8593, 0.548], ["O", 0.8053, 0.5075, 0.3873], ["O", 0.1394, 0.124, 0.4989], ["Sc", 0.7478, 0.9006, 0.2461], ["O", 0.4031, 0.4671, 0.2558], ["O", 0.7369, 0.4027, 0.5955], ["O", 0.8204, 0.8879, 0.085], ["Sc", 0.0751, 0.5666, 0.7825], ["Sc", 0.4698, 0.2975, 0.3486], ["Sc", 0.8556, 0.3578, 0.3112], ["O", 0.4033, 0.0394, 0.1777], ["O", 0.9339, 0.7122, 0.4935], ["O", 0.4011, 0.4651, 0.033], ["O", 0.6167, 0.8423, 0.3359], ["Sc", 0.7925, 0.0288, 0.9847], ["O", 0.2237, 0.9545, 0.621], ["O", 0.9264, 0.7006, 0.0143], ["Si", 0.7756, 0.1862, 0.7885], ["Sc", 0.8737, 0.651, 0.3275], ["O", 0.8004, 0.0491, 0.8141], ["O", 0.9244, 0.1144, 0.0398], ["O", 0.9479, 0.915, 0.9144], ["Si", 0.2501, 0.3963, 0.7935], ["O", 0.7648, 0.6553, 0.6303], ["Sc", 0.4932, 0.4963, 0.8617], ["O", 0.575, 0.3643, 0.9336], ["O", 0.775, 0.035, 0.3358], ["Sc", 0.9026, 0.9247, 0.7249], ["O", 0.9368, 0.537, 0.8737], ["O", 0.1976, 0.304, 0.0815], ["O", 0.8339, 0.2626, 0.8875], ["Si", 0.1183, 0.316, 0.1952], ["Sc", 0.0694, 0.0266, 0.9958], ["Sc", 0.6613, 0.51, 0.493], ["Sc", 0.5474, 0.1281, 0.1382], ["O", 0.0355, 0.6354, 0.2685], ["O", 0.6162, 0.9695, 0.1447], ["O", 0.1528, 0.4546, 0.2145], ["Si", 0.5338, 0.788, 0.4333], ["O", 0.9296, 0.3255, 0.4941], ["Sc", 0.2343, 0.4827, 0.0511], ["Si", 0.5834, 0.23, 0.9227], ["O", 0.9601, 0.7538, 0.7156], ["O", 0.5902, 0.5129, 0.1511], ["O", 0.2115, 0.6576, 0.0728], ["O", 0.622, 0.805, 0.7412], ["O", 0.2741, 0.8708, 0.1634], ["O", 0.3371, 0.2161, 0.4138], ["O", 0.2308, 0.033, 0.3214], ["O", 0.1194, 0.4923, 0.4303], ["Si", 0.9235, 0.8556, 0.4685], ["Sc", 0.2882, 0.1828, 0.976], ["O", 0.7508, 0.2396, 0.4379], ["O", 0.4561, 0.9652, 0.7365], ["O", 0.9821, 0.3137, 0.1808], ["O", 0.2447, 0.6442, 0.3051], ["O", 0.8033, 0.433, 0.1608], ["Si", 0.1086, 0.0038, 0.5667], ["O", 0.4983, 0.2981, 0.1678], ["Sc", 0.8432, 0.2727, 0.0598], ["Si", 0.848, 0.6207, 0.9299], ["O", 0.1925, 0.0796, 0.1059], ["O", 0.4669, 0.1648, 0.9696], ["Si", 0.3232, 0.7164, 0.7935], ["O", 0.6774, 0.1714, 0.0187], ["O", 0.1504, 0.414, 0.6969], ["O", 0.4064, 0.7527, 0.69], ["O", 0.8806, 0.8309, 0.3377], ["Si", 0.9055, 0.6693, 0.6241], ["O", 0.2963, 0.8319, 0.8732], ["O", 0.774, 0.2288, 0.2266], ["Sc", 0.3448, 0.7477, 0.0235], ["O", 0.1849, 0.474, 0.8941], ["Si", 0.9341, 0.835, 0.0277], ["O", 0.2008, 0.0588, 0.8913], ["O", 0.5491, 0.6499, 0.4348], ["O", 0.0484, 0.8698, 0.0989], ["O", 0.2063, 0.6635, 0.7529], ["O", 0.0479, 0.9166, 0.472], ["Si", 0.1409, 0.5539, 0.3137], ["Sc", 0.145, 0.7559, 0.1903], ["Si", 0.5055, 0.8516, 0.6817], ["Sc", 0.4842, 0.8815, 0.2214], ["O", 0.5597, 0.4025, 0.4293], ["Sc", 0.2911, 0.9741, 0.7691], ["O", 0.1477, 0.2422, 0.306], ["O", 0.4139, 0.8029, 0.3642], ["O", 0.4562, 0.7278, 0.1511], ["O", 0.842, 0.9011, 0.5664], ["O", 0.6358, 0.1955, 0.7993], ["Si", 0.4784, 0.4319, 0.1433], ["Sc", 0.4203, 0.6345, 0.2982], ["O", 0.5799, 0.1561, 0.3149], ["O", 0.2642, 0.2702, 0.842], ["Si", 0.7171, 0.1561, 0.3319], ["O", 0.6031, 0.5778, 0.7634], ["O", 0.3724, 0.4461, 0.7611]]}, "structure_after_r2scan": {"lattice_angstrom": [[11.498, 0.04, 0.213], [0.04, 11.869, -0.176], [0.213, -0.176, 11.617]], "sites_fractional": [["O", 0.7681, 0.6928, 0.8444], ["Si", 0.2694, 0.008, 0.1915], ["O", 0.3996, 0.6472, 0.8834], ["O", 0.7375, 0.5562, 0.9993], ["O", 0.7639, 0.6499, 0.2054], ["Si", 0.2138, 0.1637, 0.3926], ["Si", 0.7191, 0.5401, 0.1366], ["Si", 0.6858, 0.68, 0.7357], ["Si", 0.8079, 0.2943, 0.5617], ["O", 0.9825, 0.5448, 0.6255], ["Sc", 0.0625, 0.4096, 0.5498], ["O", 0.0288, 0.0158, 0.6777], ["O", 0.8274, 0.2016, 0.659], ["O", 0.5474, 0.8687, 0.5445], ["O", 0.8002, 0.5096, 0.3969], ["O", 0.1289, 0.1312, 0.5017], ["Sc", 0.7613, 0.9131, 0.2515], ["O", 0.3963, 0.4705, 0.2705], ["O", 0.742, 0.4029, 0.6128], ["O", 0.8151, 0.8753, 0.0822], ["Sc", 0.0783, 0.5566, 0.7761], ["Sc", 0.463, 0.3136, 0.3627], ["Sc", 0.8434, 0.3594, 0.3157], ["O", 0.4071, 0.0339, 0.1682], ["O", 0.9509, 0.7147, 0.491], ["O", 0.3976, 0.471, 0.0404], ["O", 0.6255, 0.8441, 0.3267], ["Sc", 0.7735, 0.0203, 0.997], ["O", 0.2373, 0.9638, 0.6052], ["O", 0.9274, 0.6922, 0.0012], ["Si", 0.782, 0.1811, 0.7914], ["Sc", 0.8671, 0.6496, 0.3344], ["O", 0.7992, 0.046, 0.8218], ["O", 0.9108, 0.1036, 0.0488], ["O", 0.9522, 0.9061, 0.9115], ["Si", 0.2541, 0.3855, 0.786], ["O", 0.7739, 0.6559, 0.6205], ["Sc", 0.4983, 0.4961, 0.8526], ["O", 0.5752, 0.3697, 0.9322], ["O", 0.769, 0.0415, 0.3549], ["Sc", 0.9053, 0.9206, 0.7308], ["O", 0.9311, 0.5241, 0.8623], ["O", 0.1942, 0.3031, 0.0766], ["O", 0.843, 0.2591, 0.8884], ["Si", 0.1155, 0.3181, 0.1958], ["Sc", 0.0632, 0.0201, 0.0001], ["Sc", 0.6559, 0.5129, 0.5238], ["Sc", 0.5458, 0.1391, 0.1451], ["O", 0.0349, 0.6317, 0.2736], ["O", 0.634, 0.9872, 0.1413], ["O", 0.1526, 0.4549, 0.2138], ["Si", 0.5398, 0.7943, 0.4287], ["O", 0.9294, 0.3243, 0.4883], ["Sc", 0.2274, 0.4855, 0.0469], ["Si", 0.5814, 0.2358, 0.9237], ["O", 0.9639, 0.7485, 0.7187], ["O", 0.5789, 0.5251, 0.1639], ["O", 0.2081, 0.6583, 0.0697], ["O", 0.6239, 0.8031, 0.7373], ["O", 0.2687, 0.8714, 0.1646], ["O", 0.3267, 0.232, 0.4257], ["O", 0.2368, 0.0428, 0.3235], ["O", 0.1357, 0.4952, 0.4322], ["Si", 0.9319, 0.8549, 0.4697], ["Sc", 0.282, 0.1806, 0.971], ["O", 0.7389, 0.2475, 0.4477], ["O", 0.457, 0.9652, 0.7439], ["O", 0.9769, 0.3166, 0.1833], ["O", 0.2482, 0.6501, 0.2992], ["O", 0.7869, 0.4243, 0.162], ["Si", 0.1137, 0.0078, 0.5639], ["O", 0.4987, 0.3064, 0.1752], ["Sc", 0.8391, 0.2667, 0.0619], ["Si", 0.8428, 0.6104, 0.924], ["O", 0.1895, 0.0769, 0.1075], ["O", 0.4626, 0.1735, 0.973], ["Si", 0.3244, 0.7139, 0.7866], ["O", 0.6739, 0.1801, 0.0197], ["O", 0.1579, 0.4054, 0.6875], ["O", 0.4077, 0.7575, 0.6816], ["O", 0.8862, 0.8313, 0.3391], ["Si", 0.9184, 0.6668, 0.6193], ["O", 0.2892, 0.827, 0.8699], ["O", 0.7652, 0.2248, 0.2332], ["Sc", 0.3432, 0.7491, 0.0202], ["O", 0.1856, 0.4675, 0.8874], ["Si", 0.9336, 0.8253, 0.0215], ["O", 0.1948, 0.0542, 0.8897], ["O", 0.5546, 0.6581, 0.4312], ["O", 0.0439, 0.8629, 0.0981], ["O", 0.2113, 0.6541, 0.7438], ["O", 0.0556, 0.9198, 0.4673], ["Si", 0.1468, 0.5568, 0.3148], ["Sc", 0.139, 0.7564, 0.1955], ["Si", 0.5089, 0.855, 0.6791], ["Sc", 0.4934, 0.8852, 0.2147], ["O", 0.5529, 0.4117, 0.4517], ["Sc", 0.2853, 0.9685, 0.7636], ["O", 0.1441, 0.2467, 0.3065], ["O", 0.4197, 0.8095, 0.3589], ["O", 0.4619, 0.7362, 0.141], ["O", 0.846, 0.8973, 0.572], ["O", 0.639, 0.1961, 0.7996], ["Si", 0.4711, 0.4362, 0.1514], ["Sc", 0.4309, 0.6402, 0.2921], ["O", 0.5673, 0.1618, 0.3252], ["O", 0.2642, 0.2611, 0.8321], ["Si", 0.707, 0.1596, 0.3431], ["O", 0.5982, 0.576, 0.7288], ["O", 0.3813, 0.4342, 0.7574]]}, "run_times": ["r²SCAN and HSE06 on the channel's crystal in our DFT code (8 atoms): 44 s on 16 vCPUs (Intel Xeon).", "melt, quench and vibrations of the glass with PET-MAD, 6 runs (110 atoms): 1,724 to 2,504 s each on 4 vCPUs (AMD EPYC).", "r²SCAN relaxation of the glass in our DFT code, 6 runs (110 atoms): 144 to 370 s each on 16 vCPUs (AMD EPYC, Intel Xeon).", "levels of the glass in our DFT code, once with HSE06 and twice with dielectric-dependent PBE0, 6 runs (110 atoms): 204 to 1,012 s each on 16 vCPUs (AMD EPYC).", "melt and quench of the insulator on the channel with PET-MAD, 10 runs (236 atoms): 1,069 to 1,780 s each on 16 vCPUs (AMD EPYC).", "r²SCAN relaxation of the stack in our DFT code, 10 runs (236 atoms): 254 to 833 s each on 16 vCPUs (AMD EPYC, Intel Xeon)."]}